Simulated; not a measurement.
{"fragment": "ring-C6", "formula": "C6", "abbreviations": {"ring-C6": "a ring of bare carbon atoms, C6"}, "face": "NiAl(110)", "about": "Part of a survey of atoms and small clusters of C, B, Si and P, some with N or O, which a precursor or co-reactant might leave in the thermal atomic layer deposition of NiAl on itself. The slab was cut from the crystal at rev-vdW-DF2's lattice (a = 2.881 Å), and is 6.2 Å thick, with its lowest 50% of atoms held and Al and Ni outermost. In rev-vdW-DF2 it had the lowest surface energy of 8 endings of 5 low-index faces that aren't polar, each in its smallest cell, at chemical potentials midway between those of the film's equilibria with its two neighbouring solids. In rev-vdW-DF2's tests of this slab with Cl, CO and an adatom, a finer k-mesh than the energies' moved an energy of adsorption by up to 0.02 eV (1.2%), a wider cell (where the site was the same) by 0.01 eV (1.1%), and more held layers by 0.04 eV (2.9%), where the percentages are of those energies' mean size.", "method": "Plane-wave PAW DFT. rev-vdW-DF2 made the structures and vibrations, from starts that learned potentials proposed, and r²SCAN+rVV10, optB88-vdW and RPBE are single points on those structures. optB88-vdW is close kin to rev-vdW-DF2, so their agreement shows little, and RPBE has no dispersion, so it binds large fragments too weakly. A star marks what is adsorbed. Each fragment is alone in its cell on a clean face, where a film that grows is crowded and rough. Energies are electronic, with no zero-point energy unless they say so. The slab is Al32Ni32, with its lowest 32 atoms held, in a cell of 0.94 nm² by 20 Å, with a dipole correction. Its k-mesh is 2×2 shifted for structures and 3×3 for energies, which are extrapolated from a Gaussian smearing of 0.2 eV. Each energy had a search for lower electronic states. rev-vdW-DF2's also tested for a magnet, and the other methods have spin only where it found one. Free molecules and solids were relaxed in rev-vdW-DF2 too, in cells and meshes of their own, and each method has one cutoff for them and the slab. Atoms count as bonded within 1.22 times the sum of their covalent radii plus 0.1 Å, and hollows of different stacking aren't told apart. Wavenumbers are with the slab held still, so by the reduced mass the stretch of a bond to one of its atoms is too low, by up to about half where that atom is much the lighter.", "search": "The learned potential PET-MAD relaxed 112 starts, which were made by docking it at random sites. It then tried 96 changes to the lowest. Another learned potential relaxed 144 more starts. DFT relaxed 2 of the proposed structures.", "known_errors": ["Against 9 binding energies of H, O and small molecules on Ru, Rh and Ir, derived from measurements, the mean absolute error was 0.33 eV (29% of the mean size) in rev-vdW-DF2, 0.49 (43%) in r²SCAN+rVV10, 0.33 (29%) in optB88-vdW and 0.29 (25%) in RPBE. In rev-vdW-DF2, all of them were too strong. RPBE's error is mostly that of NH₃ and two alkanes, which it binds too weakly or not at all. In rev-vdW-DF2, 7 differences between them of over 0.2 eV (0.61 on average) were 25% off, and 100% had the right sign. So rev-vdW-DF2 missed our pass mark (0.2 eV and 25%, with differences under 50% off and 85% right in sign). Trends between faces are barely tested. No measured case had a halogen, a precursor or a large ligand, or was on Mo or a compound.", "No measured case had B, Si, P, a bare cluster or a C–C scission, and the error in an energy of formation grows with each atom.", "A random 75 early fragments were searched again, about three times as hard and from another seed. In rev-vdW-DF2 that found a state over 0.1 eV lower (3% of a mean formation energy) in 6 of them, by at most 0.8 eV. The larger ones among them had had about 50 to 65 starts on PET-MAD, where later ones have 112."], "formation_energy_eV": {"reaction": "6 CH4(g) → ring-C6* + 12 H2(g)", "rev-vdW-DF2": 12.86, "r²SCAN+rVV10": 14.01, "optB88-vdW": 12.79, "RPBE": 14.87, "range": "2.08 eV, 15% of their mean size (1.22 eV without RPBE)", "signs": "agree"}, "formation_energy_per_atom_eV": {"rev-vdW-DF2": 2.14, "r²SCAN+rVV10": 2.33, "optB88-vdW": 2.13, "RPBE": 2.48}, "in_rev-vdW-DF2": {"bonded": "C to 1 Al and 1 Ni (×4); C to 2 Ni (×2)", "bonds_to_the_slab_Å": {"C1–Al(s)": [1.95], "C1–Ni(s)": [2.16], "C2–Ni(s)": [2.01, 2.15], "C3–Al(s)": [1.95], "C3–Ni(s)": [2.16], "C4–Al(s)": [1.95], "C4–Ni(s)": [2.16], "C5–Ni(s)": [2.01, 2.15], "C6–Al(s)": [1.95], "C6–Ni(s)": [2.16]}, "own_bonds_Å": {"C1–C2": 1.43, "C2–C3": 1.43, "C3–C4": 1.45, "C4–C5": 1.43, "C1–C6": 1.45, "C5–C6": 1.43}, "bader_charge_e": -3.2, "bader_charges_e": {"C1": -0.66, "C2": -0.28, "C3": -0.66, "C4": -0.66, "C5": -0.28, "C6": -0.66}, "work_function_eV": {"clean": 4.89, "with_it": 5.12}, "d_band_centre_of_the_bonded_atoms_when_clean_eV": -1.53, "largest_move_of_a_slab_atom_Å": 0.29, "wavenumbers_cm-1": "233 239 259 370 404 483 485 497 615 639 687 904 952 1038 1054 1117 1168 1185", "poses_and_their_eV_above_it_on_the_structures_mesh": [["C to 1 Al and 1 Ni (×4); C to 2 Ni (×2)", 0.0], ["C to 2 Al (×2); C to 1 Al and 1 Ni (×4)", 0.09]], "structure_Å": "C1 0.00 0.00 1.52; C2 -0.57 1.31 1.46; C3 -1.99 1.41 1.51; C4 -2.83 0.22 1.51; C5 -2.26 -1.08 1.46; C6 -0.84 -1.18 1.52; Al(s) 1.33 -0.01 0.09; Ni(s) -1.41 0.11 -0.11; Ni(s) 0.26 2.48 0.05; Al(s) -2.44 2.66 0.09; Al(s) -4.16 0.23 0.09; Ni(s) -3.09 -2.26 0.05; Al(s) -0.39 -2.43 0.09"}, "run_times": ["a search for a fragment's poses with the learned potential PET-MAD (70 atoms): 600 s on 16 vCPUs (Intel Xeon).", "relaxations with a learned potential, and not DFT (70 atoms): 19 s on one shared H100.", "rev-vdW-DF2 relaxation of a slab, 3 runs (64 to 70 atoms): 23 to 71 s each on 16 vCPUs (AMD EPYC, Intel Xeon).", "rev-vdW-DF2 single point on a slab, with a search for lower electronic states, 4 runs (64 to 70 atoms): 11 to 371 s each on 16 vCPUs (AMD EPYC, Intel Xeon).", "r²SCAN+rVV10 single point on a slab, with a search for lower electronic states, 2 runs (64 to 70 atoms): 55 to 484 s each on 16 vCPUs (AMD EPYC, Intel Xeon).", "optB88-vdW single point on a slab, with a search for lower electronic states, 2 runs (64 to 70 atoms): 19 to 28 s each on 16 vCPUs (AMD EPYC).", "RPBE single point on a slab, with a search for lower electronic states, 2 runs (64 to 70 atoms): 16 to 20 s each on 16 vCPUs (AMD EPYC).", "rev-vdW-DF2 force constants of an adsorbate by finite differences in the DFT code (70 atoms): 846 s on 16 vCPUs (Intel Xeon)."]}